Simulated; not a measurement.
{"formula": "NaSbF4", "space_group": "P2_1/c", "property": "band gap", "method": {"name": "HSE06, without phonons or spin–orbit coupling, but for the values that name the coupling", "program": "dft", "known_error": "In our tests on ten ionic halides to which it gave 4 to 6 eV, HSE06 was 1.1 to 2.6 eV narrower than the measured band gap."}, "notes": ["HSE06's band edges were sought on its k-mesh, at points where the ground state's bands lie at or near their edges, and where its own levels pointed to a narrower gap. So a place that symmetry doesn't fix is usually taken from those bands, and is only rough.", "The change that spin–orbit coupling makes to the gap is from HSE06 made self-consistent with it.", "Coordinates of k are in the reciprocal axes of the conventional cell."], "caution": "The crystal's structure or ground state is in some doubt; see the notes after the results.", "structure": {"cell": {"a": 7.87, "b": 5.316, "c": 8.486, "beta": 97.54}, "sites": [["Na", "4e", 0.1221, 0.2203, 0.1478], ["Sb", "4e", 0.336, 0.7366, 0.3709], ["F", "4e", 0.1221, 0.5653, 0.8488], ["F", "4e", 0.1631, 0.0353, 0.9166], ["F", "4e", 0.2623, 0.5997, 0.157], ["F", "4e", 0.394, 0.0449, 0.2332]], "relaxed_in": "r²SCAN+rVV10", "starting_structure": "a measured one from the Crystallography Open Database"}, "values": {"band_gap_eV": 5.57, "gap_type": "indirect", "valence_top_at": "Γ", "conduction_bottom_at": "near k = (0.5, 0.28, 0)", "least_direct_gap_eV": 5.72, "least_direct_gap_at": "Γ", "band_gap_with_spin_orbit_eV": 5.54, "least_direct_gap_with_spin_orbit_eV": 5.67}, "ground_state": {"method": "r²SCAN+rVV10", "program": "dft", "energy_above_hull_meV_per_atom": 0, "band_gap_eV": 4.71, "band_gap_with_spin_orbit_eV": 4.68, "magnetic_order": "none"}, "notes_on_the_results": {"notes": ["The remaining notes are on the crystal's structure and ground state.", "Its volume ends 8% smaller than in the measured structure from which it began. The calculation leaves out thermal and zero-point expansion.", "Learned potentials relaxed some other structures of this formula and put them higher, and DFT didn't calculate them, so one may still be lower."]}, "run_times": {"this_property": ["HSE06 single point with band energies, 2 runs (24 atoms): 20 s (12 k-points, bands at 1 k-point) and 50 s (18 k-points, bands at 9 k-points) on 16 vCPUs (AMD EPYC).", "HSE06+SOC single point with band energies (24 atoms, 12 k-points, bands at 1 k-point): 1.8 min on 32 vCPUs (AMD EPYC).", "Together these used 76 vCPU-minutes."]}}